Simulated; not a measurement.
{"formula": "CoIrP", "space_group": "F-43m", "property": "surface energy and work function", "of": {"face": "(1 0 0)", "terminations": ["P, with CoIr at 1.34 Å beneath it as cut", "CoIr, with P at 1.34 Å beneath it as cut"]}, "method": {"name": "r²SCAN on a slab", "program": "dft", "known_error": "In our r²SCAN tests, work functions were 0.2 eV too low on average and up to 0.7 (37 faces of 16 crystals), and five elements' mean surface energies within 21% of measurement; compounds' are untested."}, "notes": ["The slab has no spin, so any moment that Co would take up at the face is left out.", "The surface stress is rough: in our test on one face of a metal, it went from 0.8 to 1.9 N/m with the mesh and the thickness.", "The cut breaks 14.0 Co–Ir (2.67 Å), 14.0 Co–P (2.32 Å) and 14.0 Ir–P (2.32 Å) bonds per nm², for the two new faces together.", "The slab's two sides differ, so its energy and stress are their means, and any pair of numbers is in the order of the terminations.", "The slab is bare and stoichiometric. A learned potential (PET-OMat) chose its cut and starting positions, from which r²SCAN relaxed it, with its middle held. A reconstruction may have been missed, and no other thickness was tried.", "The values leave out spin–orbit coupling."], "values": {"mean_surface_energy_J_per_m2": 2.28, "work_function_eV": [4.88, 4.96], "mean_tensile_surface_stress_averaged_over_directions_N_per_m": 3.2, "outer_atoms_move_out_from_slab_middle_A": [{"P": -0.11}, {"Co": -0.12, "Ir": -0.13}]}, "structure": {"cell": {"a": 5.35}, "sites": [["Co", "4a", 0, 0, 0], ["Ir", "4b", 0.5, 0.5, 0.5], ["P", "4c", 0.25, 0.25, 0.25]], "relaxed_in": "r²SCAN", "starting_structure": "a calculated one from the Alexandria database", "slab": {"atoms": 36, "thickness_A": 16.0, "surface_cell": {"a": 5.35, "b": 5.35, "gamma": 90.0}}}, "ground_state": {"method": "r²SCAN", "program": "dft", "energy_above_hull_meV_per_atom": 0, "magnetic_order": "none"}, "notes_on_the_results": {"notes": ["Relaxing doubles the face's cell.", "Another cut of this face gives 2.2 J/m²."]}, "run_times": {"this_property": ["The learned potential PET-OMat, first guess at the structure, which DFT may not use (3 atoms): 5 s on 4 vCPUs (AMD EPYC).", "The learned potential PET-OMat, screening and relaxations of candidate slabs, 4 runs (at most 112 atoms): from 23 s (1 face) to 55 s (7 faces) on 16 vCPUs, summing to 2.1 min.", "r²SCAN relaxation in a fixed cell, 4 runs (cell with vacuum): from 19 s (15 atoms, 100 k-points, 4 steps) to 91 s (36 atoms, 49 k-points, 7 steps) on 16 vCPUs (Intel Xeon), summing to 3.0 min.", "r²SCAN single point, 3 runs (cell with vacuum): from 41 s to 2.9 min (both of those: 36 atoms, 121 k-points) on 16 vCPUs (Intel Xeon), summing to 4.3 min.", "r²SCAN single point, 4 runs: from 56 s (3 atoms, 4,725 k-points) to 2.0 min (3 atoms, 5,775 k-points) on 4 vCPUs (Intel Xeon), summing to 5.8 min.", "Together these used 2.9 vCPU-hours.", "These runs were for 4 cuts of its faces together."]}}